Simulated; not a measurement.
{"formula": "La2RhIr", "space_group": "P2_1/m", "property": "Bader charges", "method": {"name": "r²SCAN, with Bader's analysis of the density", "program": "our DFT code", "known_error": "In our tests on over 100 crystals, our DFT code's and VASP's mean charges of an element differed by 0.01 e in the median, and by about 0.3 e at most, in perchlorates, where our DFT code's match a calculation with all the electrons."}, "notes": ["A Bader charge is not an oxidation state: in a salt it's usually smaller, and in an alloy it also counts how the atoms share the space.", "Our own script averages the atoms' charges, and gives any maximum of the density on a bond between two like atoms of a non-metal or metalloid to those atoms.", "Electrons between the atoms, as in an electride, count as an atom's unless the density has a maximum there.", "The values leave out spin–orbit coupling."], "values": {"mean_charges_e": {"La": 1.35, "Rh": -1.16, "Ir": -1.54}, "mean_basin_volumes_Å3": {"La": 21.7, "Rh": 24.4, "Ir": 27.1}}, "structure": {"cell": {"a": 6.025, "b": 4.179, "c": 8.011, "beta": 109.69}, "sites": [["La", "2e", 0.2206, 0.25, 0.4265], ["La", "2e", 0.2204, 0.25, 0.934], ["Rh", "2e", 0.6794, 0.25, 0.2937], ["Ir", "2e", 0.6661, 0.25, 0.7913]], "relaxed_in": "r²SCAN", "starting_structure": "a calculated one from the Alexandria database"}, "ground_state": {"method": "r²SCAN", "program": "our DFT code", "energy_above_hull_meV_per_atom": 41, "magnetic_order": "none"}, "run_times": {"this_property": ["Our DFT code, r²SCAN single point with Bader charges (8 atoms, 480 k-points): 15 s on 16 vCPUs (AMD EPYC)."]}}